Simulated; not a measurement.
{"formula": "Sr2Bi2O2S3", "space_group": "C2/m", "property": "point defect", "of": {"defect": "N on S's site", "site": ["S", "4i", 0.3705, 0, 0.2865]}, "method": {"name": "DD-RSH-CAM supercell at one k-point, with the atoms held where r²SCAN left them after a search in PBEsol, and corrected for its size", "program": "VASP 6.6.1, with our DFT code for the band gap and the permittivities, and pydefect 0.10.1 for the correction", "known_error": "Four deep acceptors' levels were 0.4 to 1.2 eV deeper than measured."}, "notes": ["Only the nearest neighbours are listed, so longer bonds may be left out.", "In our tests on nine oxides of Zn, Cd or main-group metals, DD-RSH-CAM's gap was always wider than the measured one, by 0.7 eV on average. So this gap may be too wide, and levels may lie nearer one edge or both than is given.", "The remaining notes are on the crystal's structure and ground state.", "Without spin–orbit coupling, the gap in r²SCAN of a compound of Pb, Bi or Po can be far wider than the real one, as it is in PbTe and Bi₂Te₃.", "With spin–orbit coupling a gap in r²SCAN is usually too narrow, so it needn't be nearer the real one than the gap without."], "values": {"host_band_gap_eV": 2.27, "stable_charges": [0, -1], "transition_levels": [{"charges": "0/-1", "above_valence_band_eV": 0.73, "below_conduction_band_eV": 1.54}]}, "structure": {"cell": {"a": 13.143, "b": 3.981, "c": 9.514, "beta": 124.19}, "sites": [["Sr", "4i", 0.0981, 0, 0.3913], ["Bi", "4i", 0.3079, 0, 0.8642], ["O", "4i", 0.313, 0, 0.6509], ["S", "2a", 0, 0, 0], ["S", "4i", 0.3705, 0, 0.2865]], "relaxed_in": "r²SCAN", "starting_structure": "a calculated one, made by putting other elements into a structure from the Materials Project or the Crystallography Open Database and relaxing it with the learned potential PET-OMat"}, "ground_state": {"method": "r²SCAN", "program": "our DFT code", "energy_above_hull_meV_per_atom": 0, "magnetic_order": "none"}, "notes_on_the_results": {"notes": ["Charges from +1 to −1 were calculated, in a supercell of 54 atoms whose images lie 10.0 Å apart. There, at one mean-value k-point, away from Γ, VASP relaxed ten defect structures with PBEsol, and then, with r²SCAN, the best at each charge that the defect held. A relaxation stops, often at its first step in the second functional, once it is predicted to gain under 4 meV more in the first or 8 meV in the second, and that gain is counted. One that runs out of steps may have up to 50 meV left. The size correction (after Kumagai and Oba) uses a static permittivity of 12 to 109 by axis. Of two sites it is on the one that is lowest at a charge of −1, by 0.02 eV in PBEsol. Its other charges were started only there, and on another site its levels may differ.", "VASP then ran DD-RSH-CAM on three of the defect's structures and on the perfect cell, with the atoms held. Those are the states that were stable in r²SCAN or might become so, and the hybrid hasn't tested any other charge. The valence-band top is the perfect cell's highest level, moved by r²SCAN's step from its k-point to the true top, and the gap of 2.3 eV is DD-RSH-CAM's by our DFT code. These values leave out spin–orbit coupling, which narrows the ground state's gap by 0.47 eV. DD-RSH-CAM's share of exact exchange falls from 100% at short range to 14% at long range, which is the inverse of the crystal's electronic permittivity, and is half way between at 0.4 Å.", "As the Fermi level rises through the gap, the defect's charge goes from 0 to −1. (0/−1) lies 0.73 eV above the valence-band top and 1.54 eV below the conduction-band bottom. No positive state was found to be stable in the gap.", "Counting from the valence-band top, the study from r²SCAN's energies, in HSE06's gap of 2.1 eV, has (0/−1) at 0.32 eV. That puts (0/−1) 1.76 eV below HSE06's conduction-band bottom.", "At a charge of −1, it has 2 Bi at 2.18 Å, where S had 2 Bi at 2.78 Å and 4 Sr at 3.25 to 3.48 Å (of which 4 Sr are now 3.48 to 3.87 Å away), and lies 0.5 Å off the site. At a charge of 0, with one unpaired electron and 73% of the atoms' spin on one N, it has 2 Bi at 2.26 Å, where S had 2 Bi at 2.78 Å and 4 Sr at 3.25 to 3.48 Å (of which 4 Sr are now 3.54 to 3.76 Å away), and lies 0.4 Å off the site."]}, "run_times": {"this_property": ["Our DFT code, r²SCAN DFPT permittivity and Born charges with their ground state (9 atoms, 81 k-points, further k-points of its own for the field's response): 38 s on 16 vCPUs (AMD EPYC).", "Our DFT code, RPA@r²SCAN dielectric matrix at one q-point with its ground state (9 atoms, 3 k-points, 859 empty bands, 150 eV screening cutoff): 15 s on 16 vCPUs (AMD EPYC).", "Our DFT code, DD-RSH-CAM single point (9 atoms, 54 k-points): 35 s on 16 vCPUs (Intel Xeon).", "Our DFT code, DD-RSH-CAM's screened stand-in single point with band energies (9 atoms, 54 k-points, bands at 4 k-points): 72 s on 16 vCPUs (Intel Xeon).", "Our DFT code, r²SCAN single point (9 atoms, 48 k-points): 7 s on 4 vCPUs (AMD EPYC).", "Our DFT code, HSE06 single point with band energies (9 atoms, 54 k-points, bands at 4 k-points): 1.7 min on 16 vCPUs (Intel Xeon).", "Our DFT code, r²SCAN single point with band energies (9 atoms, 108 k-points, bands at 4 k-points): 9 s on 4 vCPUs (Intel Xeon 6975P-C).", "Our DFT code, r²SCAN DFPT Γ-point phonons, permittivity and Born charges with their ground state (9 atoms, 81 k-points, further k-points of its own for the field's response): 54 s on 16 vCPUs (AMD EPYC).", "Our DFT code, r²SCAN DFPT Γ-point phonons with their ground state (9 atoms, 300 k-points): 41 s on 16 vCPUs (AMD EPYC).", "pydefect, finite-size charge corrections, 14 runs: 1 to 4 s each on 4 vCPUs, summing to 30 s.", "Its runs, timed or not, include those on the perfect crystal, and the semilocal search for the defect's structures."]}}